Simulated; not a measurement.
{"formula": "Y4O4S3", "space_group": "Amm2", "property": "band gap under pressure", "method": {"name": "r²SCAN, from cells of slightly less and more volume with the shape and atoms relaxed, at 0 K", "program": "dft", "known_error": "In our tests of r²SCAN on nine mostly stiff crystals without moments, the gap's dE/d ln V was on average 1.0 eV from the measured one and its dE/dP 7 meV per GPa, though a soft crystal's error per GPa can be many times that."}, "notes": ["The remaining notes are on the crystal's structure and ground state.", "The gap in r²SCAN is typically 20 to 30% too narrow, by our tests."], "values": {"gap_slope_with_pressure_meV_per_GPa": 10.1, "gap_slope_with_log_volume_eV": -1.02, "least_direct_gap_slope_with_log_volume_eV": -1.02, "hydrostatic_bulk_modulus_GPa": 101}, "structure": {"cell": {"a": 8.155, "b": 3.775, "c": 12.082}, "sites": [["Y", "2a", 0, 0, 0], ["Y", "2b", 0.5, 0, 0.0175], ["Y", "4c", 0.2358, 0, 0.6865], ["O", "2a", 0, 0, 0.5925], ["O", "2b", 0.5, 0, 0.6198], ["O", "4c", 0.2449, 0, 0.0854], ["S", "2a", 0, 0, 0.3172], ["S", "4c", 0.3683, 0, 0.3521]], "relaxed_in": "r²SCAN", "starting_structure": "a calculated one, made by putting other elements into a structure from the Materials Project or the Crystallography Open Database and relaxing it with the learned potential PET-OMat"}, "ground_state": {"method": "r²SCAN", "program": "dft", "energy_above_hull_meV_per_atom": 27, "band_gap_eV": 2.42, "magnetic_order": "none"}, "notes_on_the_results": {"notes": ["With 2% less and more volume (steps of 0.02 in ln V), and the shape and atoms relaxed, the pressure changes by +2.11 and −1.94 GPa, which is a bulk modulus of 101 GPa. Each 1% of volume changes a by 0.32%, b by 0.26% and c by 0.42%.", "The r²SCAN gap changes by +20 meV when squeezed and by −21 meV when stretched, so dE/d ln V is −1.02 eV and dE/dP is 10.1 meV per GPa.", "The gap stays direct, so the least direct gap has nearly the same slope."]}, "run_times": {"this_property": ["r²SCAN relaxation in a fixed cell, 6 runs (11 atoms, 240 k-points): from 10 s (2 steps) to 17 s (5 steps) on 16 vCPUs (AMD EPYC), summing to 78 s.", "r²SCAN single point with band energies, 3 runs (11 atoms, 48 k-points): from 9 s (bands at 28 k-points) to 14 s (bands at 49 k-points) on 4 vCPUs (AMD EPYC), summing to 36 s.", "Together these used 23 vCPU-minutes."]}}